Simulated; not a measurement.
{"formula": "HfNbCu2Sn4", "space_group": "P4mm", "property": "plasma frequency and Fermi velocity", "method": {"name": "r²SCAN", "program": "The DFT code and BoltzTraP2 26.3.1", "known_error": "In our tests on 28 metals, its plasma frequencies missed the measured ones by 13% in the median and were mostly too high, most of all in the magnets Fe and FeSn, at 1.7 and 2.6 times the measured."}, "notes": ["BoltzTraP2 interpolated the bands from 324 irreducible k-points. The sums over the Fermi surface are at 300 K, without spin–orbit coupling. The plasma frequency is Drude's, unscreened. All electrons are taken to have one mean free path λ, which isn't calculated. Correlations that make electrons heavier are left out.", "The remaining notes are on the crystal's structure and ground state.", "r²SCAN puts grey tin, the reference for Sn, about 0.1 eV per atom too far below white tin, the metal (against the real difference in Mehl et al., arXiv:2010.07168). So a metal's formation energy can be about 0.1 eV too high for each Sn atom, as our fit to measured intermetallics also finds, with a wide scatter. That changes its energy above the hull only where elemental Sn is a competing phase."], "values": {"plasma_frequency_eV": 2.59, "rms_fermi_velocity_1e5_m_per_s": 4.66, "resistivity_times_mean_free_path_1e-16_ohm_m2": 36.6, "lowest_plasma_frequency_eV": 1.8, "highest_plasma_frequency_eV": 2.91, "resistivity_times_mean_free_path_along_best_axis_1e-16_ohm_m2": 29.5, "resistivity_times_mean_free_path_along_worst_axis_1e-16_ohm_m2": 70.2}, "structure": {"cell": {"a": 4.086, "c": 9.198}, "sites": [["Hf", "1a", 0, 0, 0], ["Nb", "1b", 0.5, 0.5, 0.4878], ["Cu", "2c", 0.5, 0, 0.745], ["Sn", "1a", 0, 0, 0.5689], ["Sn", "1b", 0.5, 0.5, 0.9211], ["Sn", "2c", 0.5, 0, 0.2502]], "relaxed_in": "r²SCAN", "starting_structure": "a calculated one from the Open Quantum Materials Database"}, "ground_state": {"method": "r²SCAN", "program": "dft", "energy_above_hull_meV_per_atom": 56, "magnetic_order": "none"}, "notes_on_the_results": {"notes": ["The plasma frequency is 2.91 eV in the ab plane and 1.80 along c, with a root mean square of 2.59. On their own k-mesh, these sums have 0.23 states per eV and atom at the Fermi level.", "The resistivity times λ is 29.5 × 10⁻¹⁶ Ω m² in the ab plane and 70.2 along c, with a harmonic mean of 36.6."]}, "run_times": {"this_property": ["r²SCAN single point with band energies, 2 runs (8 atoms, 294 k-points): 27 s (bands at 60 k-points) and 27 s (bands at 135 k-points) on 4 vCPUs (AMD EPYC).", "r²SCAN single point with band energies, 3 runs (8 atoms, 294 k-points): from 14 s (bands at 324 k-points) to 23 s (bands at 320 k-points) on 16 vCPUs (AMD EPYC), summing to 60 s.", "BoltzTraP2, band interpolation and Boltzmann transport, 3 runs (8 atoms, 4 bands): from 2 s (60 irreducible k-points) to 3 s (135 irreducible k-points) on 4 vCPUs (AMD EPYC), summing to 7 s.", "Together these used 20 vCPU-minutes."]}}